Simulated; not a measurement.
{"material": "amorphous SiO₂/largely crystalline HfO₂ with an oxide layer of 75% Ti and 25% Eu", "family": "dipole layers between amorphous silica and largely crystalline hafnia", "design": {"dopant": "Eu", "codopant": "Ti", "share": 75}, "added_cations_1e14_per_cm2": {"Eu": 1.81, "Ti": 5.44}, "method": "Learned potentials made this structure. NEP89 quenched the two films, and PET-MAD relaxed them, and then, with every mass set to 25 u, melted the middle of the stack at 5000 K, held it at 3200 K for 4.5 ps, cooled it to 1400 K in 9 ps and then to 100 K, and relaxed it. r²SCAN in VASP at 420 eV (PAW, Γ point, dipole correction) then relaxed it for up to 12 steps, towards 0.12 eV/Å. Atoms tagged 0 stayed where the potentials put them, and those tagged 2 moved as one body. A threshold shift is the vacuum step of a blank, which is the same stack with a layer of HfO₂, less this stack's. The learned potential is poor for open 4f shells, so it melted Y in place of Eu, and only the DFT relaxation tells the two apart. There Eu is trivalent, with its 4f electrons held in the core, so their levels are left out of the gap. Our DFT code has no PAW file of Eu, Gd or Yb with 4f in the core, so VASP calculated these cells. The undoped ones are our DFT code's.", "check_against_measurements": "This method missed its check: for six elements, differences between mean shifts were 0.32 V off, where 0.25 was allowed and predicting no change gives 0.44. That supports a large change's direction, and not its size. The other quantities are unchecked. No measured shift was compared for Eu. Measured with Ti alone, in other stacks: about +0.25 V for 1 nm of its oxide (Maeng et al., Applied Physics Letters 96, 082905, 2010).", "limits": "There is no silicon channel, gate metal or fixed charge, and the layer was put at the interface by hand. The potentials have no explicit long-range electrostatics. PET-MAD's energies favour large dipoles more than r²SCAN's do, so it probably exaggerates differences between layers. The slab's free faces can set its gap. The melt's height is fixed by an assumed volume for each oxide, which the added thickness mostly repeats.", "note": "This is one small glass. Its step scatters from glass to glass by 0.6 to 1.2 V, depending on the layer, so only the mean of many is a prediction. A state's shares are of its weight inside VASP's PAW spheres, and another division would give other shares.", "zero_of_the_shifts": "The blank only adds HfO₂ to HfO₂, which should shift nothing, yet its vacuum step lies 0.26 ± 0.05 V from that of the stack with no layer, for an unknown cause. So the zero of these shifts is unsure by about that much, and those from the blank were mostly more negative than the measured ones. This layer's mean shift is negative from the blank and positive from the stack with no layer, so the calculation doesn't show which way it moves a threshold.", "threshold_shift_of_all_cells_V": {"mean": -0.197, "standard_error": 0.057, "cells": 125, "mean_from_the_stack_with_no_layer": 0.061}, "r2SCAN": {"vacuum_step_hafnia_less_silica_eV": -1.409, "slab_gap_eV": 3.345, "highest_filled_state_shares": {"Si": 0.0, "O": 0.93, "Hf": 0.04, "Ti": 0.02, "Eu": 0.01}, "lowest_empty_state_shares": {"Si": 0.0, "O": 0.08, "Hf": 0.04, "Ti": 0.87, "Eu": 0.01}, "threshold_shift_V": 0.168, "largest_force_left_eV_per_angstrom": 0.158, "dopants": {"Eu": {"effective_coordination_number": 5.69, "oxygen_bond_angstrom": 2.327, "share_of_its_oxygens_on_Si": 0.42, "share_of_its_oxygens_on_Hf": 0.5}, "Ti": {"effective_coordination_number": 4.35, "oxygen_bond_angstrom": 1.89, "share_of_its_oxygens_on_Si": 0.33, "share_of_its_oxygens_on_Hf": 0.62}}, "Si_O_Si_bridges": 42, "oxygens_on_one_Si": 12, "O_O_bonds": 0}, "structure_from_the_learned_potentials": {"cell_angstrom": [10.5, 10.5, 29.0], "elements": "Si Si O O O O Si Si O Si Si Si O O Si O O O O O Si Si Si O Si Si O O Si Si O Si O O O O O Si Si O O O O O O O O O O O Si O Si O O O Si O O O Si O O O O O O O O Si Si O O O O O Hf Hf Hf O O O Hf O O O O O Hf O Hf O Hf O O O O Hf O O Hf O Hf Hf Hf O O Hf Hf O Hf O O O O O Hf O O O O O Hf Hf Hf O Hf O Hf O O O O O O Hf O O O O O Hf O Hf Ti O O O O O O Ti O O Ti Ti O Eu Ti O O Ti O O O Eu O", "tags": "11101110100010000010101010011111000100001110011001001010010111100110010111211111121212222121212112221222111211222212111221212112221111222222112111111111111111111111111", "positions_angstrom": [[2.13, 0.732, 12.142], [8.125, 1.015, 9.174], [1.876, 5.702, 9.524], [2.651, 1.291, 7.221], [0.62, 1.128, 11.696], [9.957, 9.374, 12.351], [0.52, 9.552, 13.645], [8.625, 1.405, 6.112], [7.528, 5.562, 13.216], [2.862, 2.906, 7.152], [1.826, 6.92, 8.505], [10.411, 3.842, 6.062], [3.845, 4.553, 10.875], [6.499, 3.457, 7.385], [7.624, 4.631, 7.429], [4.256, 3.054, 6.23], [7.015, 5.874, 6.605], [8.949, 10.359, 5.689], [6.226, 8.865, 12.684], [7.37, 8.236, 5.564], [9.698, 0.367, 11.641], [3.783, 0.12, 7.259], [2.537, 4.314, 9.983], [3.461, 9.398, 6.228], [5.758, 7.95, 11.392], [7.291, 8.768, 8.77], [8.755, 1.414, 7.755], [0.267, 0.812, 18.471], [0.016, 4.1, 11.847], [7.724, 3.872, 10.256], [8.614, 1.129, 12.572], [5.118, 4.817, 11.834], [2.096, 7.242, 5.359], [6.136, 8.044, 7.88], [7.091, 1.838, 5.626], [3.708, 5.843, 16.689], [9.135, 4.276, 6.975], [0.604, 6.722, 5.846], [6.324, 7.329, 6.416], [3.176, 3.6, 8.61], [2.814, 0.072, 10.858], [10.234, 3.182, 13.251], [7.476, 2.33, 9.8], [7.843, 4.937, 8.993], [9.776, 2.42, 5.48], [7.019, 8.066, 10.271], [1.894, 8.282, 9.49], [1.421, 3.504, 6.645], [3.222, 7.095, 7.681], [9.163, 3.862, 10.974], [3.409, 7.758, 6.203], [8.639, 8.682, 7.811], [7.511, 4.882, 14.65], [4.869, 7.239, 5.694], [4.353, 8.455, 10.743], [10.0, 7.893, 5.581], [8.78, 8.806, 6.162], [0.037, 0.43, 14.407], [7.026, 10.352, 9.018], [5.383, 6.429, 11.877], [3.625, 2.921, 13.952], [8.917, 5.596, 15.224], [1.334, 3.669, 10.915], [5.224, 0.85, 7.034], [3.758, 9.966, 8.72], [4.328, 1.721, 14.847], [6.435, 4.153, 11.178], [0.204, 5.249, 5.225], [0.657, 6.54, 7.463], [3.157, 9.242, 9.991], [5.748, 2.313, 6.513], [9.252, 0.312, 10.111], [1.058, 5.75, 16.08], [3.923, 2.093, 19.671], [7.995, 2.54, 23.769], [9.46, 1.808, 16.099], [7.5, 1.867, 16.674], [0.519, 4.142, 19.549], [3.878, 7.89, 19.662], [5.329, 7.521, 18.343], [7.722, 1.047, 18.545], [2.745, 6.044, 23.763], [0.365, 7.874, 19.548], [10.436, 2.543, 23.712], [3.916, 10.033, 19.37], [7.997, 6.038, 23.764], [2.738, 9.544, 23.767], [10.39, 7.795, 21.755], [9.141, 7.792, 23.342], [2.557, 4.261, 18.577], [6.554, 9.54, 22.242], [1.356, 2.435, 20.216], [9.142, 0.789, 23.344], [7.51, 9.199, 17.5], [7.668, 4.286, 21.952], [7.752, 6.713, 17.478], [9.328, 5.265, 19.156], [3.888, 0.791, 23.342], [5.141, 0.79, 21.757], [7.67, 0.787, 21.956], [7.634, 4.175, 19.412], [5.141, 7.789, 21.755], [3.889, 7.792, 23.339], [3.891, 4.292, 23.344], [9.315, 0.791, 19.754], [6.412, 9.539, 20.112], [9.087, 8.951, 19.626], [1.305, 6.044, 22.236], [7.302, 7.913, 19.219], [6.371, 2.676, 20.141], [6.555, 6.038, 22.241], [7.669, 7.791, 21.954], [5.141, 4.29, 21.759], [10.392, 0.791, 21.756], [1.27, 9.617, 20.176], [10.438, 6.044, 23.709], [9.575, 5.328, 17.089], [2.848, 2.03, 12.8], [2.536, 1.294, 17.358], [2.419, 7.795, 21.948], [2.42, 0.794, 21.951], [1.036, 6.053, 20.171], [6.554, 2.537, 22.242], [0.675, 0.64, 16.455], [1.302, 9.544, 22.237], [9.194, 2.797, 19.892], [5.578, 0.835, 19.381], [10.433, 9.544, 23.712], [1.305, 2.543, 22.239], [2.744, 2.544, 23.768], [5.586, 4.578, 18.368], [2.224, 7.9, 18.512], [10.219, 7.229, 17.64], [0.411, 3.86, 17.514], [5.18, 9.54, 23.71], [9.142, 4.288, 23.34], [5.186, 2.54, 23.716], [5.187, 6.044, 23.715], [7.99, 9.54, 23.775], [2.42, 4.293, 21.952], [6.965, 6.061, 20.138], [4.203, 4.155, 19.765], [10.391, 4.289, 21.754], [2.316, 0.849, 19.325], [5.463, 5.944, 17.122], [7.344, 0.638, 14.975], [0.435, 8.123, 14.37], [6.245, 5.299, 15.606], [5.09, 9.58, 15.408], [2.006, 9.935, 13.133], [3.796, 6.033, 20.2], [2.228, 4.544, 16.67], [5.451, 1.13, 17.328], [10.295, 9.41, 16.668], [8.664, 8.306, 16.632], [9.143, 2.008, 14.099], [7.955, 8.351, 14.891], [9.241, 6.902, 13.3], [4.027, 0.478, 16.108], [0.083, 5.625, 12.314], [2.682, 3.628, 15.098], [6.595, 9.558, 14.411], [7.717, 3.233, 14.741], [2.384, 9.937, 15.863], [7.946, 3.746, 17.451], [1.585, 7.893, 16.36], [4.648, 4.0, 13.226]]}, "structure_after_r2SCAN": {"cell_angstrom": [10.5, 10.5, 29.0], "elements": "Si Si O O O O Si Si O Si Si Si O O Si O O O O O Si Si Si O Si Si O O Si Si O Si O O O O O Si Si O O O O O O O O O O O Si O Si O O O Si O O O Si O O O O O O O O Si Si O O O O O Hf Hf Hf O O O Hf O O O O O Hf O Hf O Hf O O O O Hf O O Hf O Hf Hf Hf O O Hf Hf O Hf O O O O O Hf O O O O O Hf Hf Hf O Hf O Hf O O O O O O Hf O O O O O Hf O Hf Ti O O O O O O Ti O O Ti Ti O Eu Ti O O Ti O O O Eu O", "tags": "11101110100010000010101010011111000100001110011001001010010111100110010111211111121212222121212112221222111211222212111221212112221111222222112111111111111111111111111", "positions_angstrom": [[2.276, 0.684, 12.109], [8.158, 0.992, 9.178], [1.872, 5.688, 9.502], [2.651, 1.291, 7.221], [0.776, 1.058, 11.607], [10.118, 9.345, 12.288], [0.658, 9.55, 13.6], [8.625, 1.405, 6.112], [7.757, 5.544, 13.085], [2.862, 2.906, 7.152], [1.826, 6.92, 8.505], [10.411, 3.842, 6.062], [3.922, 4.667, 10.815], [6.499, 3.457, 7.385], [7.624, 4.631, 7.429], [4.256, 3.054, 6.23], [7.015, 5.874, 6.605], [8.949, 10.359, 5.689], [6.374, 8.902, 12.645], [7.37, 8.236, 5.564], [9.838, 0.33, 11.557], [3.783, 0.12, 7.259], [2.6, 4.338, 9.968], [3.461, 9.398, 6.228], [5.863, 7.962, 11.392], [7.291, 8.768, 8.77], [8.755, 1.414, 7.755], [0.738, 1.04, 18.328], [0.145, 4.106, 11.782], [7.808, 3.87, 10.251], [8.774, 1.083, 12.504], [5.206, 4.86, 11.778], [2.096, 7.242, 5.359], [6.136, 8.044, 7.88], [7.091, 1.838, 5.626], [3.986, 6.044, 16.468], [9.135, 4.276, 6.975], [0.604, 6.722, 5.846], [6.324, 7.329, 6.416], [3.176, 3.6, 8.61], [3.002, 0.033, 10.865], [10.403, 3.174, 13.152], [7.57, 2.314, 9.839], [7.843, 4.937, 8.993], [9.776, 2.42, 5.48], [7.113, 8.046, 10.26], [1.939, 8.263, 9.521], [1.421, 3.504, 6.645], [3.222, 7.095, 7.681], [9.271, 3.91, 10.921], [3.409, 7.758, 6.203], [8.639, 8.682, 7.811], [7.815, 4.94, 14.554], [4.869, 7.239, 5.694], [4.461, 8.403, 10.695], [10.0, 7.893, 5.581], [8.78, 8.806, 6.162], [0.24, 0.452, 14.329], [7.026, 10.352, 9.018], [5.506, 6.455, 11.918], [3.84, 2.875, 13.848], [9.239, 5.638, 15.054], [1.448, 3.614, 10.877], [5.224, 0.85, 7.034], [3.758, 9.966, 8.72], [4.718, 1.75, 14.66], [6.505, 4.162, 11.142], [0.204, 5.249, 5.225], [0.657, 6.54, 7.463], [3.24, 9.193, 9.989], [5.748, 2.313, 6.513], [9.325, 0.257, 10.048], [1.418, 5.798, 15.802], [4.41, 2.295, 19.523], [8.544, 2.742, 23.556], [9.822, 1.912, 15.993], [7.857, 2.042, 16.58], [0.976, 4.341, 19.377], [4.421, 8.1, 19.482], [5.819, 7.683, 18.119], [8.175, 1.22, 18.432], [3.294, 6.247, 23.55], [0.903, 8.063, 19.316], [10.985, 2.745, 23.499], [4.416, 10.231, 19.187], [8.546, 6.241, 23.551], [3.287, 9.746, 23.554], [10.939, 7.998, 21.542], [9.69, 7.994, 23.129], [2.976, 4.462, 18.416], [7.103, 9.742, 22.029], [1.863, 2.65, 20.025], [9.691, 0.991, 23.131], [8.028, 9.399, 17.296], [8.216, 4.489, 21.74], [8.402, 6.955, 17.308], [9.807, 5.424, 18.944], [4.437, 0.993, 23.129], [5.689, 0.992, 21.544], [8.218, 0.99, 21.743], [8.109, 4.38, 19.241], [5.69, 7.991, 21.542], [4.437, 7.995, 23.126], [4.44, 4.494, 23.131], [9.782, 1.018, 19.595], [6.923, 9.716, 19.911], [9.61, 9.079, 19.41], [1.854, 6.247, 22.023], [7.833, 8.12, 18.983], [6.892, 2.865, 19.963], [7.104, 6.241, 22.028], [8.217, 7.994, 21.741], [5.689, 4.493, 21.546], [10.941, 0.993, 21.543], [1.805, 9.807, 19.98], [10.986, 6.246, 23.496], [10.026, 5.504, 16.872], [2.988, 1.974, 12.773], [2.998, 1.448, 17.22], [2.967, 7.998, 21.735], [2.968, 0.997, 21.738], [1.526, 6.251, 19.975], [7.102, 2.739, 22.029], [1.088, 0.813, 16.329], [1.851, 9.747, 22.024], [9.684, 2.995, 19.736], [6.067, 1.034, 19.236], [10.981, 9.747, 23.498], [1.854, 2.746, 22.026], [3.292, 2.746, 23.555], [5.958, 4.774, 18.208], [2.782, 8.098, 18.338], [10.837, 7.336, 17.445], [0.829, 3.983, 17.344], [5.728, 9.742, 23.497], [9.69, 4.491, 23.126], [5.734, 2.742, 23.503], [5.736, 6.246, 23.502], [8.539, 9.743, 23.562], [2.968, 4.496, 21.74], [7.47, 6.27, 19.926], [4.607, 4.362, 19.613], [10.94, 4.492, 21.541], [2.807, 1.043, 19.175], [5.724, 6.111, 16.955], [7.703, 0.765, 14.9], [0.546, 8.167, 14.403], [6.591, 5.47, 15.504], [5.498, 9.634, 15.423], [2.149, 9.859, 13.072], [4.279, 6.252, 20.039], [2.538, 4.593, 16.512], [5.896, 1.34, 17.203], [10.827, 9.582, 16.641], [9.211, 8.501, 16.42], [9.35, 1.98, 14.037], [8.292, 8.501, 14.739], [9.406, 6.986, 13.066], [4.419, 0.588, 16.015], [0.307, 5.634, 12.212], [2.91, 3.532, 15.021], [6.924, 9.676, 14.318], [7.959, 3.296, 14.696], [2.8, 10.13, 15.673], [8.361, 3.923, 17.311], [2.176, 7.94, 16.151], [4.76, 4.021, 13.139]]}, "run_times": ["melt and quench of 2 cells with the learned potential PET-MAD, 64 runs (167 atoms): 2,162 to 5,588 s each on 4 vCPUs (AMD EPYC, Intel Xeon).", "r²SCAN relaxation in VASP, 128 runs (167 atoms): 905 to 18,581 s each on 16 vCPUs (AMD EPYC, Intel Xeon).", "HSE06 single point in VASP, 4 runs (167 atoms): 1,545 to 2,309 s each on 16 vCPUs (AMD EPYC)."]}